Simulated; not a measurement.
{"series": "Core levels after adsorption of SiH4 on bare oxides", "what_changes": "the oxide", "about": "These values are gathered from the members' own records, and the series may have further members that aren't given here. A pair of members is compared in the methods that have both. The methods disagree on it if two put it in opposite orders, each by more than any stated margin, and it's otherwise too close to tell if one is within that margin. Signs are counted likewise. A percentage is null where the mean size is within the margin. Agreement between methods doesn't show that they're right.", "quantities": [{"quantity": "Si 2p3/2 binding energy from the clean face's vacuum level, in eV", "methods_and_checks": ["Plane-wave PAW DFT in VASP 6.6.1, as the difference of total energies with and without a core hole, corrected on a surface for the hole's periodic images. Each functional takes the same structure, which r²SCAN+rVV10 in our DFT code relaxed, mostly from a learned potential's proposal. Each element's binding energies are tied to one measured line, so the functionals' agreement on their size shows little, and it's their changes between members that test them. The runs have a frozen core, and on our test molecules r²SCAN's 2p shifts of Al, Si, P and S were on average 6 to 7% larger than all-electron PySCF's, by up to 0.6 eV, and some metals' were off by as large a share or more. A small shift whose initial- and final-state parts nearly cancel can be off by a larger one. A member with unlike atoms of an element gives the sort that its note names. Unless the quantity names an element, that atom can be of another element from one member to the next, as the one that binds comes first. Outside metals each face has its own zero, its vacuum level, so a change of binding energy between faces includes that of their potentials, and spectra wouldn't show it as it stands. Members can differ in their site and coverage, and their own records have the known errors."], "members": [{"member": "bare monoclinic ZrO₂(-111)", "note": "2p3/2 of Si in SiH4, bonded to 4 H, and to O of the surface; its sort is unchecked against measurements", "r²SCAN": 105.56, "HSE06": 105.64, "PBEsol": 105.49}, {"member": "bare monoclinic HfO₂(-111)", "note": "2p3/2 of Si in SiH4, bonded to 4 H, and to O of the surface; its sort is unchecked against measurements", "r²SCAN": 105.77, "HSE06": 105.84, "PBEsol": 105.68}], "agreement": {"margin": 0.1, "all methods": {"on_each_member's_sign": {"agree": 2, "disagree": 0}, "on_each_pair's_order": {"agree": 1, "disagree": 0}}, "HSE06 against r²SCAN": {"on_each_member's_sign": {"agree": 2, "disagree": 0}, "on_each_pair's_order": {"agree": 1, "disagree": 0}, "mean_difference": 0.075, "mean_absolute_difference_as_percent_of_the_mean_size": 0.1, "mean_absolute_difference_in_changes_between_members_as_percent_of_their_mean_size": 4.8}, "PBEsol against r²SCAN": {"on_each_member's_sign": {"agree": 2, "disagree": 0}, "on_each_pair's_order": {"agree": 1, "disagree": 0}, "mean_difference": -0.08, "mean_absolute_difference_as_percent_of_the_mean_size": 0.1, "mean_absolute_difference_in_changes_between_members_as_percent_of_their_mean_size": 9.5}}}, {"quantity": "shift from free SiH4's Si bonded to 4 H, in eV", "methods_and_checks": ["Plane-wave PAW DFT in VASP 6.6.1, as the difference of total energies with and without a core hole, corrected on a surface for the hole's periodic images. Each functional takes the same structure, which r²SCAN+rVV10 in our DFT code relaxed, mostly from a learned potential's proposal. Each element's binding energies are tied to one measured line, so the functionals' agreement on their size shows little, and it's their changes between members that test them. The runs have a frozen core, and on our test molecules r²SCAN's 2p shifts of Al, Si, P and S were on average 6 to 7% larger than all-electron PySCF's, by up to 0.6 eV, and some metals' were off by as large a share or more. A small shift whose initial- and final-state parts nearly cancel can be off by a larger one. A member with unlike atoms of an element gives the sort that its note names. Unless the quantity names an element, that atom can be of another element from one member to the next, as the one that binds comes first. Outside metals each face has its own zero, its vacuum level, so a change of binding energy between faces includes that of their potentials, and spectra wouldn't show it as it stands. Members can differ in their site and coverage, and their own records have the known errors."], "members": [{"member": "bare monoclinic ZrO₂(-111)", "note": "2p3/2 of Si in SiH4, bonded to 4 H, and to O of the surface; counted from free SiH4's Si bonded to 4 H; its sort is unchecked against measurements", "r²SCAN": -1.54, "HSE06": -1.46, "PBEsol": -1.61}, {"member": "bare monoclinic HfO₂(-111)", "note": "2p3/2 of Si in SiH4, bonded to 4 H, and to O of the surface; counted from free SiH4's Si bonded to 4 H; its sort is unchecked against measurements", "r²SCAN": -1.33, "HSE06": -1.26, "PBEsol": -1.42}], "agreement": {"margin": 0.1, "all methods": {"on_each_member's_sign": {"agree": 2, "disagree": 0}, "on_each_pair's_order": {"agree": 1, "disagree": 0}}, "HSE06 against r²SCAN": {"on_each_member's_sign": {"agree": 2, "disagree": 0}, "on_each_pair's_order": {"agree": 1, "disagree": 0}, "mean_difference": 0.075, "mean_absolute_difference_as_percent_of_the_mean_size": 5.2, "mean_absolute_difference_in_changes_between_members_as_percent_of_their_mean_size": 4.8}, "PBEsol against r²SCAN": {"on_each_member's_sign": {"agree": 2, "disagree": 0}, "on_each_pair's_order": {"agree": 1, "disagree": 0}, "mean_difference": -0.08, "mean_absolute_difference_as_percent_of_the_mean_size": 5.6, "mean_absolute_difference_in_changes_between_members_as_percent_of_their_mean_size": 9.5}}}, {"quantity": "shift from the substrate's own line, of a surface atom that the species has changed, in eV", "methods_and_checks": ["Plane-wave PAW DFT in VASP 6.6.1, as the difference of total energies with and without a core hole, corrected on a surface for the hole's periodic images. Each functional takes the same structure, which r²SCAN+rVV10 in our DFT code relaxed, mostly from a learned potential's proposal. Each element's binding energies are tied to one measured line, so the functionals' agreement on their size shows little, and it's their changes between members that test them. The runs have a frozen core, and on our test molecules r²SCAN's 2p shifts of Al, Si, P and S were on average 6 to 7% larger than all-electron PySCF's, by up to 0.6 eV, and some metals' were off by as large a share or more. A small shift whose initial- and final-state parts nearly cancel can be off by a larger one. A member with unlike atoms of an element gives the sort that its note names. Unless the quantity names an element, that atom can be of another element from one member to the next, as the one that binds comes first. Outside metals each face has its own zero, its vacuum level, so a change of binding energy between faces includes that of their potentials, and spectra wouldn't show it as it stands. Members can differ in their site and coverage, and their own records have the known errors."], "members": [{"member": "bare monoclinic ZrO₂(-111)", "note": "1s of surface O bonded to 2 Zr, and to Si of the species; its sort is unchecked against measurements", "r²SCAN": -0.05, "HSE06": -0.09, "PBEsol": -0.07}, {"member": "bare monoclinic HfO₂(-111)", "note": "1s of surface O bonded to 2 Hf, and to Si of the species; its sort is unchecked against measurements", "r²SCAN": -0.12, "HSE06": -0.14, "PBEsol": -0.13}], "agreement": {"margin": 0.1, "all methods": {"on_each_member's_sign": {"agree": 1, "disagree": 0, "too_close_to_tell": 1}, "on_each_pair's_order": {"agree": 0, "disagree": 0, "too_close_to_tell": 1}}, "HSE06 against r²SCAN": {"on_each_member's_sign": {"agree": 1, "disagree": 0, "too_close_to_tell": 1}, "on_each_pair's_order": {"agree": 0, "disagree": 0, "too_close_to_tell": 1}, "mean_difference": -0.03, "mean_absolute_difference_as_percent_of_the_mean_size": null, "mean_absolute_difference_in_changes_between_members_as_percent_of_their_mean_size": null}, "PBEsol against r²SCAN": {"on_each_member's_sign": {"agree": 1, "disagree": 0, "too_close_to_tell": 1}, "on_each_pair's_order": {"agree": 0, "disagree": 0, "too_close_to_tell": 1}, "mean_difference": -0.015, "mean_absolute_difference_as_percent_of_the_mean_size": null, "mean_absolute_difference_in_changes_between_members_as_percent_of_their_mean_size": null}}}]}